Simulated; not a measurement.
{"formula": "In2CrSnBr6", "space_group": "P-1", "property": "refractive index and optical absorption", "method": {"name": "r²SCAN+U+rVV10 by independent particles, moved to HSE06's gap, without excitons, local fields, phonons or spin–orbit coupling", "program": "dft", "known_error": "We have no test on magnets, and in our tests on 54 other crystals with direct gaps over 1.2 eV, it missed the refractive index measured below the gap by 3% on average."}, "notes": ["In a magnet one shift for all transitions is crude, and those within an ion's own shell, which colour many such crystals, are missing.", "The onsets share the error of HSE06's gap. In our tests on 44 magnetic insulators of 3d metals, HSE06 missed the measured gap, mostly an edge of absorption, by 0.7 eV on average, and was usually too wide.", "Coordinates of k are in the reciprocal axes of the conventional cell.", "The remaining notes are on the crystal's structure and ground state.", "In our tests on five chlorides and bromides, the gap in r²SCAN with a U was up to 1.5 eV too narrow.", "r²SCAN+U+rVV10 can choose the wrong magnetic order, or give one to a crystal that really has none.", "With a U, an order of the d orbitals can distort a crystal far more than it really does."], "caution": "The crystal's structure or ground state is in some doubt; see the notes after the results.", "structure": {"cell": {"a": 7.195, "b": 7.682, "c": 12.603, "alpha": 98.8, "beta": 95.37, "gamma": 113.04}, "sites": [["In", "2i", 0.0964, 0.2817, 0.4113], ["In", "2i", 0.3735, 0.7812, 0.142], ["Cr", "1a", 0, 0, 0], ["Cr", "1f", 0.5, 0, 0.5], ["Sn", "2i", 0.3323, 0.5229, 0.7836], ["Br", "2i", 0.0663, 0.6539, 0.3223], ["Br", "2i", 0.2128, 0.0931, 0.1853], ["Br", "2i", 0.213, 0.3355, 0.9676], ["Br", "2i", 0.2574, 0.8225, 0.8876], ["Br", "2i", 0.2963, 0.1232, 0.6162], ["Br", "2i", 0.394, 0.6966, 0.579]], "relaxed_in": "r²SCAN+U+rVV10 (U = 1 eV on Cr)", "starting_structure": "a calculated one from the Alexandria database"}, "values": {"refractive_index_at_long_wavelengths": 2.22, "electronic_permittivity": 4.91, "refractive_index_at_589_nm": 2.34, "refractive_index_at_589_nm_by_polarisation": {"at 33° from a": 2.28, "at 23° from c": 2.35, "at 9° from b": 2.39}, "birefringence_at_long_wavelengths": 0.083, "birefringence_at_589_nm": 0.11, "abbe_number": null, "onset_of_direct_absorption_at_1_per_μm_eV": 2.87, "onset_above_band_gap_eV": 0.19, "onset_of_direct_absorption_at_10_per_μm_eV": 3.71, "direct_absorption_at_589_nm_per_μm": 0, "efficiency_of_an_ideal_solar_cell_0.5_μm_thick_by_direct_absorption_percent": 5.8}, "ground_state": {"method": "r²SCAN+U+rVV10", "program": "dft", "energy_above_hull_meV_per_atom": 52, "magnetic_order": "ferrimagnetic", "kind_of_order_is_decided_in_this_method": false}, "notes_on_the_results": {"notes": ["Every transition is moved up by 1.00 eV, which makes the least direct gap 2.74 eV, as in HSE06. The band gap in HSE06 is 2.69 eV, and without phonons nothing is absorbed between the two.", "The transition across r²SCAN+U+rVV10's least direct gap, at a point near k = (−0.33, 0.33, 0.22), is weak: its Kane energy 2|p|²/m is 0.04 eV, as a mean over polarisations. The first transition at that point whose mean Kane energy is 1 eV or more lies 1.63 eV higher.", "Some polarisation reaches 1 per μm at 2.83 eV, and at 3.17 eV all of them do, a spread of 0.34 eV. The first polarisation lies at 23° from c and the last at 25° from a, 86° apart.", "Up to 10 eV, the mean ε₂, smoothed by 0.1 eV, has a peak of 8.0 at 6.0 eV.", "The mean index rises by 0.1095 from 656 to 486 nm, for an Abbe number of 12.2, which doesn't count, since the crystal absorbs at or near those wavelengths.", "Sunlight (AM1.5G) offers 4.1 mA/cm² above the band gap of 2.69 eV, of which a film 500 nm thick on a mirror, with no reflection at its front, absorbs 2.7 by direct transitions. With only the radiative loss of a perfect absorber with that gap, a film's efficiency would be 5.8%.", "The remaining notes are on the crystal's structure and ground state.", "The crystal's relaxation began in space group R-3 with 10 atoms in the primitive cell, and didn't keep that symmetry.", "The magnetic order is undecided, since a start with parallel spins from this structure ends lower. Its opposed Cr moments are equal, as in an antiferromagnet, and it counts as ferrimagnetic only because no symmetry relates their sites.", "Against the structure on which the magnetic orders were first compared, the lowest one's relaxation strains the crystal by up to 10.6% and shifts atoms by up to 1.16 Å.", "Relaxed from the crystal's structure, a start with parallel spins ends as low or lower, so the magnetic order is in doubt."]}, "run_times": {"this_property": ["HSE06 single point with band energies (20 atoms, 18 k-points, bands at 9 k-points, spin-polarised): 62 s on 32 vCPUs (Intel Xeon).", "r²SCAN+U+rVV10 single point with independent-particle optics (20 atoms, 80 k-points, 215 bands, k·p interpolation between the k-points, spin-polarised): 3.6 min on 16 vCPUs (Intel Xeon).", "r²SCAN+U+rVV10 single point with independent-particle optics (20 atoms, 80 k-points, 1 k-point for the optics, 49 empty bands, spin-polarised): 2.0 min on 16 vCPUs (Intel Xeon).", "Together these used 2.0 vCPU-hours."]}}